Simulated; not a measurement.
{"film": "amorphous In–Ga–Zn oxide (In:Ga:Zn = 3:1:1)", "defect": "one added H", "method": "Plane-wave PAW DFT in VASP 6.6.1, with the potentials In_d, Ga_d_GW, Zn, O and H, at 450 eV, in a periodic amorphous cell of about 72 metal atoms, made self-consistent at the one k-point (¼, ¼, ¼). Each run begins with a rough one in PBEsol, which in a charged cell gives a BRMIX warning, as it starts from neutral atoms. Every run is a single point at a structure that r²SCAN relaxed in our DFT code, in a cell that a learned potential had quenched. A defect's structure is a minimum from a search about one site. It needn't be the lowest there, nor its charge the stable one. The cell has one defect for about 100 O, and a uniform background cancels any charge. Its O are matched to the perfect film's by the least movement, which also names any vacant site, and a distance from the defect is from the nearest of that site and its H. The O K edge is the absorption of X-rays by one O's 1s electron, in the dipole approximation, as the mean of three polarisations. The cell is made self-consistent, without spin, with a whole 1s electron or half of one taken from that O and from the cell, in the meta-GGA r²SCAN or LAK. With that density held, the empty levels are found at four special k-points. A line's energy is its level, plus the cost in total energy of the whole hole in the same functional, plus one constant for each method, which puts crystalline ZnO's highest peak at 537.6 eV, the median of seven published spectra, which span 1.1 eV. Lines are Gaussians, 1 eV wide at half height, and there are no vibrations or excitations of a second electron. Everything is for 528 to 548 eV. The edge is where the cross-section first reaches 0.25 Mb, the mean energy is weighted by it, and a peak is a maximum that stands out by 3% of the highest. An initial-state shift is the depth of r²SCAN's 1s level with no hole, less the mean in the perfect cell. For that, the levels of the half of the atoms that lie furthest from the defect are aligned with the perfect cell's. The O is the hydroxyl's, or at a vacancy the one within 4 Å whose level the vacancy changes most, up or down. It's compared with the O at the same site of the perfect film. A film's spectrum would be the mean over all its O. The initial-state shifts aren't corrected for the charged defect's periodic images or background. In, Ga and Zn count as bonded to O within 2.65, 2.35 and 2.5 Å, and to H within 2.45, 2.2 and 2.25, and H to O within 1.3.", "film's_making": "The film is modelled by 8 cubic, periodic and stoichiometric cells of 168 atoms, with no surface and no hydrogen of their own. A learned potential cooled each from a melt, at 10 K/ps from 1,900 to 700 K, at no pressure. r²SCAN relaxed the cells to zero pressure, though a cube keeps a shear stress of about 1 GPa, and aged them: it put a vacancy (neutral, and +2) or a proton at each O, or a hydride beside each metal atom, relaxed, undid that and relaxed again, and kept any form that was over 0.04 eV lower with no O–O or metal–metal bond. A wider search can still find lower ones. A sputtered or ALD film isn't made so, and its structure may differ.", "known_errors": "At three sites in r²SCAN with a whole hole, a 3×3×3 mesh in place of the four k-points changed the cross-section by 1% on average, and moved the edge and peaks by at most 0.1 eV, though a faint peak can come or go. No larger cell was tried, and no second code has repeated a spectrum.", "lab_check": "Six measured peaks of crystalline β-Ga₂O₃, In₂O₃ and Mg(OH)₂ were compared with our nearest ones. On the scale that we had fixed beforehand, from the highest peaks of ZnO and MgO, r²SCAN's with a whole hole were 1.0 eV off on average, or 30% of the peaks' spacing, which misses our bar of 15%. That matched different peaks of MgO, so after seeing the spectra we set the scale here on ZnO alone. On it the miss is 0.5 eV (15%) with a whole hole in either functional, which is no fresh test. Half a hole does as well on the oxides, but gives no separate first peak in the hydroxide. The heights weren't checked, and we found no measured spectrum of a film like these or of a defect.", "series": "O K edges: added H atoms in amorphous In–Ga–Zn oxide (In:Ga:Zn = 3:1:1)", "cell": {"name": "cell 5, site 99", "atoms_with_no_defect": "In42 Ga14 Zn14 O98", "side_Å": 13.07, "film's_density_g/cm³": 6.27}, "charge": "+1", "hydrogen_is": "a hydroxyl", "atoms_within_4_Å_of_the_defect_or_described_below,_by_their_numbers_in_this_cell,_xyz_in_Å": "H 168: 0.00 0.00 0.00; O 99: -0.10 -0.63 0.78; O 164: 0.56 1.06 -1.11; O 113: -1.90 0.13 -0.99; In 16: 1.99 -0.98 1.43; Ga 53: -1.15 1.91 -1.51; O 167: 1.94 -1.80 -0.51; In 34: -0.77 0.49 2.54; In 14: 1.46 -0.55 -2.29; In 40: -0.18 -2.79 -0.27; Ga 44: -2.77 -0.82 0.32; In 6: 2.25 2.03 -0.28; O 148: -0.18 -2.05 -2.28; O 144: 2.92 0.87 1.28; O 89: -2.70 -0.11 1.98; O 121: 0.73 -0.80 3.21; O 79: -1.69 3.00 -0.08; In 26: -1.71 -0.71 -2.92; O 112: -2.25 -2.61 0.25; O 77: -0.30 2.55 2.60; O 163: 3.18 0.83 -1.93; O 82: 0.00 0.09 -3.93", "O": "atom 99", "is": "a hydroxyl's O", "neighbours_(and_how_many_O_each_metal_has)": "In at 2.20 Å (5 O), In at 2.22 Å (5 O), In at 2.40 Å (6 O); H at 1.003 Å", "from_the_defect_Å": 1.0, "in_the_perfect_film": "Zn at 2.10 Å (4 O), In at 2.10 Å (5 O), In at 2.18 Å (5 O), In at 2.24 Å (6 O)", "moved_from_there_Å": 0.89, "initial-state_shift_in_r²SCAN_eV": 0.57, "of_which_the_change_from_the_perfect_film_eV": 0.81, "absorption_in_the_perfect_film": {"cross-section_in_Mb_at_every_0.5_eV_from_528_eV": {"r²SCAN, whole hole": "0.00 0.00 0.00 0.00 0.02 0.07 0.17 0.35 0.58 0.82 0.96 1.01 0.92 0.66 0.47 0.37 0.35 0.43 0.57 0.68 0.71 0.66 0.63 0.69 0.71 0.68 0.65 0.56 0.49 0.49 0.43 0.35 0.33 0.37 0.44 0.49 0.45 0.39 0.37 0.36 0.36", "r²SCAN, half a hole": "0.00 0.00 0.00 0.02 0.05 0.12 0.23 0.38 0.58 0.85 1.06 1.14 1.04 0.80 0.57 0.43 0.43 0.53 0.67 0.78 0.78 0.71 0.73 0.80 0.82 0.84 0.80 0.68 0.66 0.60 0.48 0.42 0.42 0.48 0.55 0.55 0.49 0.45 0.43 0.43 0.42", "LAK, whole hole": "0.00 0.00 0.00 0.01 0.03 0.09 0.21 0.38 0.59 0.79 0.91 0.96 0.86 0.61 0.45 0.36 0.35 0.44 0.57 0.65 0.67 0.61 0.59 0.66 0.67 0.64 0.63 0.56 0.49 0.48 0.40 0.33 0.33 0.38 0.44 0.47 0.43 0.38 0.37 0.36 0.36"}, "peaks_in_eV_(and_Mb)": {"r²SCAN, whole hole": "533.5 (1.01), 537.9 (0.71), 539.9 (0.71), 545.5 (0.49)", "r²SCAN, half a hole": "533.5 (1.14), 537.7 (0.80), 540.6 (0.84), 545.2 (0.56)", "LAK, whole hole": "533.5 (0.96), 537.8 (0.67), 539.8 (0.68), 545.4 (0.47)"}, "edge_eV": {"r²SCAN, whole hole": 531.24, "r²SCAN, half a hole": 531.06, "LAK, whole hole": 531.14}, "mean_energy_eV": {"r²SCAN, whole hole": 538.63, "r²SCAN, half a hole": 538.72, "LAK, whole hole": 538.62}}, "absorption_with_the_defect": {"cross-section_in_Mb_at_every_0.5_eV_from_528_eV": {"r²SCAN, whole hole": "0.00 0.00 0.00 0.00 0.00 0.00 0.00 0.02 0.07 0.20 0.40 0.57 0.69 0.65 0.51 0.48 0.57 0.59 0.54 0.58 0.83 1.10 1.23 1.35 1.34 1.14 0.88 0.69 0.56 0.43 0.33 0.29 0.28 0.27 0.28 0.31 0.35 0.39 0.37 0.35 0.34", "r²SCAN, half a hole": "0.00 0.00 0.00 0.00 0.00 0.00 0.02 0.05 0.13 0.25 0.39 0.58 0.72 0.66 0.55 0.61 0.62 0.53 0.45 0.48 0.64 0.69 0.69 0.82 1.09 1.47 1.69 1.55 1.17 0.75 0.51 0.43 0.36 0.34 0.36 0.40 0.44 0.43 0.40 0.38 0.38", "LAK, whole hole": "0.00 0.00 0.00 0.00 0.00 0.00 0.00 0.02 0.06 0.18 0.37 0.53 0.64 0.64 0.54 0.51 0.57 0.57 0.53 0.56 0.81 1.10 1.25 1.32 1.27 1.06 0.84 0.68 0.57 0.45 0.36 0.31 0.29 0.28 0.28 0.30 0.34 0.38 0.37 0.35 0.33"}, "peaks_in_eV_(and_Mb)": {"r²SCAN, whole hole": "534.1 (0.70), 536.3 (0.59), 539.7 (1.37), 546.5 (0.39)", "r²SCAN, half a hole": "534.1 (0.73), 535.8 (0.64), 541.0 (1.69), 546.1 (0.44)", "LAK, whole hole": "534.2 (0.66), 536.2 (0.58), 539.6 (1.33), 546.6 (0.38)"}, "edge_eV": {"r²SCAN, whole hole": 532.64, "r²SCAN, half a hole": 532.51, "LAK, whole hole": 532.69}, "mean_energy_eV": {"r²SCAN, whole hole": 539.45, "r²SCAN, half a hole": 539.89, "LAK, whole hole": 539.5}}, "change_from_the_perfect_film_eV": {"edge": {"r²SCAN, whole hole": 1.4, "r²SCAN, half a hole": 1.44, "LAK, whole hole": 1.55}, "mean energy": {"r²SCAN, whole hole": 0.82, "r²SCAN, half a hole": 1.17, "LAK, whole hole": 0.88}}, "run_times": ["r²SCAN ground state, with core levels and field gradients, in VASP, 2 runs (168 to 169 atoms): 699 to 1,169 s each on 16 vCPUs (AMD EPYC).", "r²SCAN single point with a core hole, and its absorption at that density, in VASP, 2 runs (168 to 169 atoms): 1,741 to 3,124 s each on 16 vCPUs (AMD EPYC).", "r²SCAN single point with half a core hole, and its absorption at that density, in VASP, 2 runs (168 to 169 atoms): 2,949 to 3,007 s each on 16 vCPUs (AMD EPYC).", "LAK single point with a core hole, and its absorption at that density, in VASP, 2 runs (168 to 169 atoms): 2,256 to 3,059 s each on 16 vCPUs (AMD EPYC).", "LAK ground state, with core levels and field gradients, in VASP, 2 runs (168 to 169 atoms): 540 to 1,102 s each on 16 vCPUs (AMD EPYC)."]}